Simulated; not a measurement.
{"subject": "Segregation of Cl in place of Ti to the (011) twin boundary of TiSi2 (C54)", "series": ["Guests in place of Ti at the (011) twin boundary of TiSi2 (C54), in which the guest changes", "Cl in place of Ti at the grain boundaries of TiSi2 (C54), in which the boundary changes"], "method": "Plane-wave PAW r²SCAN, at a cutoff of 360 eV, with no spin–orbit coupling, zero-point energy or entropy. The periodic cell has 192 sites and one guest for every 1.13 nm² of the boundary, 11.2 Å from its images. Its size is fixed, and its second boundary, whose atoms are held, is 12.0 Å away. The learned potential PET-MAD proposed forms at the boundary from 24 starts. r²SCAN relaxed 2 of those forms, mostly the likeliest to be lowest. The perfect crystal, in a cell of 96 sites, was searched likewise. Throughout, the perfect crystal included, the guest replaces one Ti atom. It may prefer another sort of site, which isn't compared here. A guest beside a vacancy wasn't tried, and a large one may lie lower there. Relaxations ran to 0.015 eV/Å, looser than the program's default, on 4 k-points with a Gaussian smearing of 0.25 eV. Each energy is a single point on 22 k-points, at a smearing of 0.15 eV, with a search for lower electronic states, extrapolated to no smearing. In those the program solves a few k-points and interpolates to the rest, which isn't its default, and the search's trials take a coarser mesh. The other cells' meshes are about as dense. The other methods are such single points on r²SCAN's lowest structures, scaled to their own volume of TiSi2: PBEsol (390 eV, lengths × 0.996) and RPBE (390 eV, lengths × 1.0114). Neighbours are an element's atoms up to 1.25 times as far as its nearest. A segregation energy is a form's energy less that of the guest's lowest form in the perfect crystal, so a negative one means that the boundary binds it. Whether the guest would dissolve or precipitate isn't tested.", "known_errors": "In our tests on 6 cases in conducting compounds, twice the area moved the lowest segregation energy by 0.03 eV on average (3% of the mean size, and at most 0.05 eV), and the change in the work of separation by 0.02 eV on average (2% of the mean size, and at most 0.03 eV). Harder searches on other potentials found a form over 0.05 eV lower, in the bulk or at the boundary, in 1 of 20 random cases, and on the faces in 1 of 20. The wider cells were of NiAl, RuAl and TiN, the searches were in those, ZrN and TaN, and neither had a silicide or an antisite.", "lab_check": "Too few measurements could be compared to pass or fail our segregation energies in conducting compounds. Against the only one, a loosely measured free energy in NiAl, r²SCAN bound the guest too strongly, by 438% of the measured size.", "clean_boundary": {"method": "r²SCAN", "crystal": "C54", "disorientation_deg": 88.03, "energy_J_m2": 0.273, "excess_volume_A": 0.12, "work_of_separation_J_m2": 3.71, "roomiest_hole_radius_A": 2.19, "roomiest_hole_radius_in_the_bulk_A": 1.74, "repeat_in_coincidence_cells": 1, "found_by": "A search of 1,394 trials on interatomic potentials, ranked by the learned PET-MAD, varied the grains' slide, the boundary's number of atoms and its repeat, at the crystal's composition. r²SCAN relaxed the lowest candidates, and this is the lowest of those that ended soundly, or the simplest that ties with it."}, "in_the_perfect_crystal": [{"form": "in place of Ti", "r²SCAN": {"site_without_the_guest": {"neighbours": "10 Si at a mean 2.67 Å and 4 Ti at a mean 3.19 Å", "Voronoi_volume_A3": 14.0}, "guest_off_that_site_A": 1.08, "guest_to_neighbours_A": {"Si": [2.23, 2.23], "Ti": [2.61, 2.61]}, "guest_Voronoi_volume_A3": 16.1, "largest_move_of_the_host_A": 0.53, "guest_Bader_charge_e": -0.97}}], "at_the_boundary": [{"form": "in place of Ti, 0.5 Å from the plane (the roomiest site)", "such_places_per_nm2": 7.07, "r²SCAN": {"site_without_the_guest": {"neighbours": "10 Si at a mean 2.71 Å and 4 Ti at a mean 3.23 Å", "Voronoi_volume_A3": 15.1}, "guest_off_that_site_A": 1.02, "guest_to_neighbours_A": {"Si": [2.32, 2.66], "Ti": [2.51, 2.87]}, "guest_Voronoi_volume_A3": 17.2, "largest_move_of_the_host_A": 0.5, "guest_Bader_charge_e": -0.78, "segregation_energy_eV": -1.19}}, {"form": "in place of Ti, 3.8 Å from the plane (the tightest site)", "such_places_per_nm2": 14.13, "r²SCAN": {"site_without_the_guest": {"neighbours": "10 Si at a mean 2.66 Å and 4 Ti at a mean 3.21 Å", "Voronoi_volume_A3": 13.9}, "guest_off_that_site_A": 1.05, "guest_to_neighbours_A": {"Si": [2.23, 2.25], "Ti": [2.55, 2.69]}, "guest_Voronoi_volume_A3": 16.0, "largest_move_of_the_host_A": 0.57, "guest_Bader_charge_e": -0.96, "segregation_energy_eV": -0.15}}], "lowest_form": {"segregation_energy_eV": {"r²SCAN": -1.19, "PBEsol": -1.24, "RPBE": -1.18}, "agreement": "The methods agree on the sign. In r²SCAN, PBEsol and RPBE the boundary binds the guest. They span 0.06 eV, or 5% of the largest."}, "cohesion": {"method": "The cell is parted at the weakest cut that was found for the clean boundary (others may be as weak) by 13 Å of vacuum, with a dipole correction, and relaxed. The change in the work of separation is the guest's energy on the faces less that in its lowest form at the boundary (Rice and Wang's measure), so a positive one strengthens it and a negative one embrittles it. This is ideal brittle parting, with no plasticity, and it matters only as far as the guest gathers there. r²SCAN relaxed 3 of the potential's forms on the faces.", "lab_check": "Too few measurements could be compared to pass or fail our changes to cohesion in conducting compounds. r²SCAN had the right sign for 0 of 2 guests that mechanical tests find to strengthen NiAl's boundaries, or for 2 of 2 with the guest left where the cut finds it. No other compound was checked.", "with_the_guest_in_its_lowest_form_on_or_just_under_either_face": {"form": "0.6 Å beyond the outermost plane of a face that ends in Si, with one Ti site left empty on the other face", "r²SCAN": {"site_without_the_guest": {"neighbours": "7 Si at a mean 2.62 Å and 3 Ti at a mean 3.17 Å"}, "guest_to_neighbours_A": {"Ti": [2.39, 2.47], "Si": [3.13, 3.44, 3.49, 3.5, 3.87]}, "largest_move_of_the_host_A": 1.45, "guest_Bader_charge_e": -0.69, "change_in_work_function_eV": 0.09, "segregation_energy_eV": -6.0}, "change_in_work_of_separation_eV_per_guest": {"r²SCAN": -4.81, "PBEsol": -4.5, "RPBE": -4.58}, "at_this_coverage": {"r²SCAN": {"J_m2": -0.68, "percent_of_the_clean_work": -18.3}}, "agreement": "The methods agree on the sign. In r²SCAN, PBEsol and RPBE it lowers the work of separation of the boundary. They span 0.31 eV, or 6% of the largest."}, "with_the_guest_left_where_that_cut_finds_it": "the same form"}, "structure": {"about": "The lowest form at the boundary, relaxed in r²SCAN, in Å, from the guest outwards. The boundary is normal to z.", "cell": [[9.558, 5.923, 0.0], [-9.558, 5.923, 0.0], [0.0, 0.0, 23.911]], "atoms": "Cl 0.00 0.00 0.00; Si 0.18 -1.35 1.88; Ti 1.35 -2.06 -0.46; Si -2.53 -0.11 0.79; Ti -0.97 0.97 2.52; Si 2.84 -0.21 0.64; Si 0.22 -1.12 -2.69; Si 1.38 2.02 1.60; Si -2.39 -0.05 -1.69; Si 2.61 -0.08 -1.68; Si -0.87 2.94 0.69; Si -1.06 -3.11 0.67; Si 1.33 1.92 -2.44; Si -0.88 2.83 -1.63; Si -1.00 -3.05 -1.62; Si 1.40 0.14 3.46; Ti -1.01 0.99 -3.55; Ti -2.21 -1.97 2.57; Ti -3.36 -2.12 -0.49; Ti 2.56 -1.97 2.57; Ti 1.42 3.87 -0.47; Si -3.38 2.01 1.50; Si 1.39 -4.01 1.51; Ti -2.20 -1.94 -3.50; Ti 3.77 1.02 2.54; Si -3.41 1.98 -2.49; Si 0.20 3.06 3.52; Si 1.41 0.11 -4.47; Si 0.20 -3.01 3.64; Ti -4.63 0.91 -0.48; Si 3.75 2.87 0.66; Si -0.99 -0.94 4.58; Ti 2.57 -1.96 -3.54; Si 3.77 -3.01 0.67; Si -3.40 0.08 3.51; Si 1.39 -3.99 -2.47; Si 3.76 2.88 -1.64; Si -4.66 -1.07 1.54; Ti 4.96 0.88 -0.49; Si 3.78 -3.00 -1.64; Ti 0.16 -5.08 -0.48; Ti -3.35 3.82 -0.49; Si 0.21 4.92 1.55; Ti -2.19 3.98 2.56; Ti 3.80 1.02 -3.53; Si 0.21 -2.89 -4.48; Si -4.62 -1.03 -2.49; Si 5.02 -1.03 1.54; Si 0.21 3.04 -4.46; Ti 2.59 4.01 2.58; Si -2.19 2.02 4.54; Si 0.18 4.88 -2.49; Si -3.41 0.08 -4.46; Ti 0.20 1.11 5.50; Si 2.58 2.05 4.56; Ti -1.01 -4.93 2.57; Si 4.97 -1.02 -2.49; Si -0.99 -0.94 -5.52; Ti -2.19 3.97 -3.50; Ti 2.57 3.97 -3.52; Ti 1.40 -1.84 5.52; Si 3.78 -0.93 4.56; Ti -0.99 -4.91 -3.51; Si -2.20 2.03 -5.51; Ti -5.77 1.03 2.56; Si -2.21 -3.90 4.57; Si 2.59 2.05 -5.51; Si -4.59 -2.87 3.51; Si -4.57 3.04 3.52; Si 2.59 -3.90 4.57; Ti 0.19 1.11 -6.46; Si 6.16 1.91 1.53; Ti -3.39 -1.85 5.51; Si 3.79 -0.93 -5.52; Si -2.20 0.20 6.46; Si -1.00 4.99 4.57; Ti -5.78 1.02 -3.52; Ti 1.39 -1.85 -6.48; Si 6.18 1.92 -2.50; Si 2.58 0.20 6.45; Si -4.58 -2.86 -4.47; Ti 1.39 4.08 5.52; Si -6.98 -0.06 0.67; Si -2.20 -3.89 -5.51; Si 6.16 0.08 3.52; Si -4.58 3.04 -4.48; Si -1.00 -2.78 6.47; Si -6.99 -0.07 -1.64; Si 2.58 -3.90 -5.52; Ti -4.57 1.11 5.51; Si -0.99 3.15 6.46; Ti 0.20 -4.83 5.54; Si 7.37 -0.08 0.67; Si -5.77 -0.92 4.58; Si -0.99 4.99 -5.51; Ti 4.97 1.11 5.51; Ti -3.39 -1.85 -6.46; Si 7.37 -0.08 -1.64; Si 0.21 -0.82 7.51; Si 6.17 0.07 -4.47; Si -2.20 0.19 -7.42; Ti 1.39 4.08 -6.47; Si 2.58 0.19 -7.42; Si 1.38 2.14 7.51; Si -0.99 -2.78 -7.42; Si 3.79 -2.77 6.47; Ti -4.58 1.11 -6.47; Si -5.78 -0.93 -5.51; Ti 0.20 -4.81 -6.47; Si -0.99 3.15 -7.41; Si 3.79 3.16 6.47; Ti 4.97 1.11 -6.46; Ti 6.17 -1.85 5.50; Si 0.20 -0.82 -8.46; Si -3.39 2.14 7.51; Si 1.39 -3.78 7.51; Ti -0.98 1.21 8.45; Si 3.79 -2.77 -7.42; Si -4.57 -0.82 7.51; Si 1.38 2.14 -8.46; Si -8.17 0.09 3.54; Si 3.79 3.16 -7.42; Ti -2.21 -1.75 8.46; Ti 2.57 -1.75 8.45; Si 4.99 -0.82 7.50; Si -3.40 -3.78 7.51; Si 0.20 5.10 7.52; Ti 6.17 -1.85 -6.46; Si -8.18 0.08 -4.47; Ti 3.79 1.21 8.45; Si -3.40 2.14 -8.46; Si 1.38 -3.79 -8.46; Si -6.97 0.19 6.48; Ti -0.98 1.21 -9.41; Si 1.40 0.29 9.49; Si -4.57 -0.82 -8.46; Ti -2.21 4.17 8.46; Ti -0.98 -4.71 8.46; Ti 2.57 4.17 8.46; Si 7.35 0.18 6.47; Ti -2.21 -1.75 -9.41; Si 4.98 -0.82 -8.46; Si 0.19 -2.68 9.49; Si -3.40 -3.78 -8.46; Si 0.20 5.10 -8.46; Ti 2.57 -1.75 -9.41; Si 0.19 3.25 9.49; Si -3.38 0.29 9.49; Si -6.98 0.19 -7.42; Ti 3.79 1.21 -9.41; Ti -5.76 1.21 8.46; Si -0.98 -0.68 10.32; Si 7.36 0.19 -7.42; Ti -2.21 4.17 -9.41; Si 1.40 0.29 -10.44; Ti -0.98 -4.71 -9.41; Ti 2.57 4.17 -9.41; Si 0.19 -2.68 -10.44; Si -2.21 2.28 10.32; Si -4.59 -2.68 9.49; Si 2.57 2.28 10.32; Si 0.19 3.25 -10.44; Si -3.38 0.29 -10.44; Si 3.79 -0.68 10.32; Si 4.97 -2.68 9.49; Ti -5.76 1.21 -9.41; Si -2.21 -3.64 10.32; Si 2.57 -3.64 10.32; Si 6.18 0.29 9.49; Si -0.98 -0.68 -11.28; Ti 0.16 1.35 11.48; Si -0.98 5.25 10.32; Ti 1.43 -1.61 11.48; Si -4.59 -2.68 -10.44; Si -2.21 2.28 -11.28; Si 2.57 2.28 -11.28; Si -5.76 -0.68 10.32; Si 4.97 -2.68 -10.44; Si 3.79 -0.68 -11.28; Si -2.21 -3.64 -11.28; Ti -3.35 -1.61 11.48; Si 2.57 -3.64 -11.28; Si 6.18 0.29 -10.44; Ti 1.43 4.31 11.48; Ti 0.16 -4.58 11.48; Ti -4.62 1.35 11.48; Si -0.98 5.25 -11.28; Si -8.16 0.28 9.49; Ti 4.94 1.35 11.48; Si -5.76 -0.68 -11.28; Ti 6.21 -1.61 11.48; Si -8.16 0.28 -10.44"}, "run_times": ["relaxations with the learned potential PET-MAD, which propose the guest's sites, 3 runs (96 to 192 atoms): 111 to 229 s each on 16 vCPUs (AMD EPYC, Intel Xeon).", "r²SCAN relaxation, 23 runs (96 to 192 atoms): 70 to 1,018 s each on 8 vCPUs (AMD EPYC).", "r²SCAN single point, with a search for lower electronic states, in the DFT code, 2 runs (96 atoms): 278 to 284 s each on 8 vCPUs (AMD EPYC).", "PBEsol stresses of the perfect crystal, for its lattice, in the DFT code (6 atoms): 76 s on 16 vCPUs (AMD EPYC).", "PBEsol single point, with a search for lower electronic states, in the DFT code, 2 runs (96 atoms): 174 to 201 s each on 8 vCPUs (AMD EPYC).", "RPBE stresses of the perfect crystal, for its lattice, in the DFT code (6 atoms): 59 s on 16 vCPUs (AMD EPYC).", "RPBE single point, with a search for lower electronic states, in the DFT code, 2 runs (96 atoms): 169 to 203 s each on 8 vCPUs (AMD EPYC).", "r²SCAN single point, with a search for lower electronic states, in the DFT code, 3 runs (192 atoms): 31 to 61 s each on one H100.", "r²SCAN single point, with a search for lower electronic states, in the DFT code, 2 runs (192 atoms): 28 to 49 s each on one H200.", "PBEsol single point, with a search for lower electronic states, in the DFT code (192 atoms): 26 s on one H100.", "PBEsol single point, with a search for lower electronic states, in the DFT code, 3 runs (192 atoms): 22 to 28 s each on one H200.", "RPBE single point, with a search for lower electronic states, in the DFT code, 2 runs (192 atoms): 24 to 30 s each on one H100.", "RPBE single point, with a search for lower electronic states, in the DFT code, 2 runs (192 atoms): 23 to 27 s each on one H200."]}